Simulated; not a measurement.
{"formula": "GeSi7", "space_group": "P-43m", "property": "point defect", "of": {"defect": "Al on Ge's site"}, "method": {"name": "DD-RSH-CAM supercell at one k-point, with the atoms held where r²SCAN left them after a search in PBEsol, and corrected for its size", "program": "VASP 6.6.1, with our DFT code for the band gap and the permittivities, and pydefect 0.10.1 for the correction", "known_error": "Four deep acceptors' levels were 0.4 to 1.2 eV deeper than measured."}, "notes": ["Charges from +1 to −1 were calculated, in a supercell of 48 atoms whose images lie 9.5 Å apart. There, at one mean-value k-point, away from Γ, VASP relaxed six defect structures with PBEsol, and then, with r²SCAN, the best at each charge that the defect held. A relaxation stops, often at its first step in the second functional, once it is predicted to gain under 4 meV more in the first or 8 meV in the second, and that gain is counted. One that runs out of steps may have up to 50 meV left. The size correction (after Kumagai and Oba) uses a static permittivity of 12.0.", "Only the nearest neighbours are listed, so longer bonds may be left out.", "A shallow level's depth isn't the hybrid's own, since the model takes its mass and permittivity from the study in r²SCAN."], "values": {"host_band_gap_eV": 0.93, "stable_charges": [0, -1], "transition_levels": [{"charges": "0/-1", "above_valence_band_eV": 0.05, "below_conduction_band_eV": 0.89, "kind": "shallow acceptor"}]}, "structure": {"cell": {"a": 5.469}, "sites": [["Ge", "1a", 0, 0, 0], ["Si", "3c", 0, 0.5, 0.5], ["Si", "4e", 0.2525, 0.2525, 0.2525]], "relaxed_in": "r²SCAN", "starting_structure": "a calculated one from the Materials Project"}, "ground_state": {"method": "r²SCAN", "program": "our DFT code", "energy_above_hull_meV_per_atom": 4, "magnetic_order": "none"}, "notes_on_the_results": {"notes": ["VASP then ran DD-RSH-CAM on two of the defect's structures and on the perfect cell, with the atoms held. Those are the states that were stable in r²SCAN or might become so, and the hybrid hasn't tested any other charge. The valence-band top is the perfect cell's highest level, moved by r²SCAN's step from its k-point to the true top, and the gap of 0.9 eV is DD-RSH-CAM's by our DFT code. DD-RSH-CAM's share of exact exchange falls from 100% at short range to 8% at long range, which is the inverse of the crystal's electronic permittivity, and is half way between at 0.4 Å.", "As the Fermi level rises through the gap, the defect's charge goes from 0 to −1. (0/−1) is shallow: no deeper state of its hole was found, and a hydrogen-like model with a calculated band mass of 0.5 free-electron masses binds it by roughly 0.047 eV. No positive state was found to be stable in the gap.", "Counting from the valence-band top, the study from r²SCAN's energies, in HSE06's gap of 1.0 eV, has (0/−1) shallow, about 0.047 eV from the valence-band top by a hydrogen-like model.", "At a charge of −1, it has 4 Si at 2.41 Å, where Ge had 4 Si at 2.39 Å.", "The remaining notes are on the crystal's structure and ground state.", "At its size, the gap in r²SCAN is typically 20 to 40% too narrow, by our tests, and can be under half the real one."]}, "run_times": {"this_property": ["Our DFT code, r²SCAN DFPT permittivity and Born charges with their ground state (8 atoms, 256 k-points, further k-points of its own for the field's response): 35 s on 16 vCPUs (Intel Xeon).", "Our DFT code, RPA@r²SCAN dielectric matrix at one q-point with its ground state (8 atoms, 4 k-points, 682 empty bands, 150 eV screening cutoff): 8 s on 16 vCPUs (AMD EPYC).", "Our DFT code, DD-RSH-CAM single point (8 atoms, 5×5×5 k-mesh): 15 s on 16 vCPUs (AMD EPYC).", "Our DFT code, DD-RSH-CAM's screened stand-in single point with band energies (8 atoms, 5×5×5 k-mesh, bands at 1 k-point): 24 s on 16 vCPUs (AMD EPYC).", "Our DFT code, r²SCAN single point (8 atoms, 54 k-points): 7 s on 4 vCPUs (Intel Xeon Platinum 8259CL).", "Our DFT code, HSE06 single point with band energies (8 atoms, 5×5×5 k-mesh, bands at 1 k-point): 12 s on 16 vCPUs (AMD EPYC).", "Our DFT code, r²SCAN single point with band energies (8 atoms, 108 k-points, bands at 4 k-points): 5 s on 4 vCPUs (AMD EPYC).", "Our DFT code, r²SCAN DFPT Γ-point phonons, permittivity and Born charges with their ground state (8 atoms, 256 k-points, further k-points of its own for the field's response): 77 s on 4 vCPUs (Intel Xeon 6975P-C).", "pydefect, finite-size charge corrections, 6 runs: 2 to 3 s each on 4 vCPUs (AMD EPYC), summing to 15 s.", "Its runs, timed or not, include those on the perfect crystal, and the semilocal search for the defect's structures."]}}